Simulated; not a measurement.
{"formula": "CsScTe2", "space_group": "R-3m", "property": "relaxed structure and formation energy", "method": {"name": "r²SCAN+rVV10", "program": "dft"}, "notes": ["A learned potential took the relaxation's first steps, and DFT finished it. No distortion of lower symmetry was looked for, except any that an order of spins or orbitals brings, so the crystal may be unstable against one.", "The values with spin–orbit coupling rest on a further run, with no atom moved. All the others leave it out.", "The hull is built from a list of measured and predicted phases of these elements, in the same method. Most of those were relaxed by a learned potential and then loosely by DFT, which in a few left the potential's cell as it was.", "In our tests the cohesive energies of 22 transition metals missed by 0.4 eV per atom on average, and a compound carries its elements' errors in proportion.", "The formation energy is relative to bcc Cs, hcp Sc (ferromagnetic in r²SCAN+rVV10, unlike the real metal; the moments lower that metal by about 40 meV per Sc atom) and trigonal Te.", "Without spin–orbit coupling, a narrow gap in r²SCAN+rVV10 of a compound of Sb, Te, Hg or Tl can be too wide as well as too narrow.", "With spin–orbit coupling a gap in r²SCAN+rVV10 is usually too narrow, so it needn't be nearer the real one than the gap without."], "values": {"formation_energy_eV_per_atom": -1.483, "energy_above_hull_meV_per_atom": 0, "cohesive_energy_eV_per_atom": 3.98, "band_gap_eV": 1.07, "gap_is_direct": false, "least_direct_gap_eV": 1.65, "density_g_per_cm3": 5.07, "volume_Å3_per_atom": 35.44, "magnetic_order": "none", "formation_energy_with_spin_orbit_eV_per_atom": -1.476, "band_gap_with_spin_orbit_eV": 0.78, "least_direct_gap_with_spin_orbit_eV": 1.36, "dimensions_of_bonding": 3, "is_polar": false, "nearest_neighbours_Å": {"Sc–Te": 2.96, "Cs–Te": 3.74}, "neighbours": {"Cs": "6 Te at 3.74 Å", "Sc": "6 Te at 2.96 Å [ScTe₆ octahedron, angles 86 to 94°]", "Te": "3 Sc at 2.96 Å and 3 Cs at 3.74 Å"}, "lowest_mixture_of_other_formulas": [{"formula": "CsSc3Te5", "space_group": "Pnma", "share_of_atoms": 0.562, "formation_energy_eV_per_atom": -1.49, "structure_is_by_analogy": true}, {"formula": "Cs3ScTe3", "space_group": "C2/m", "share_of_atoms": 0.438, "formation_energy_eV_per_atom": -1.396, "structure_is_from": "OQMD"}], "energy_above_that_mixture_meV_per_atom": -34}, "structure": {"cell": {"a": 4.316, "c": 26.364}, "sites": [["Cs", "3a", 0, 0, 0], ["Sc", "3b", 0, 0, 0.5], ["Te", "6c", 0, 0, 0.2274]], "relaxed_in": "r²SCAN+rVV10", "before_relaxation": {"source": "a calculated one, made by putting other elements into a structure from the Materials Project or the Crystallography Open Database and relaxing it with the learned potential PET-OMat", "space_group": "R-3m", "cell": {"a": 4.387, "c": 26.582}, "sites": [["Cs", "3a", 0, 0, 0], ["Sc", "3b", 0, 0, 0.5], ["Te", "6c", 0, 0, 0.2266]]}}, "notes_on_the_results": {"notes": ["Through its 6 Te, Sc shares edges with 6 Sc. That count leaves out Cs.", "Another structure of this formula, one from Alexandria in space group P6_3/mmc, lies 2 meV per atom below the crystal, which counts as a tie, and has nearly the same volume.", "No moments survive from a start with parallel spins.", "The band gap is indirect, from Γ to the zone-boundary point k = (0, 0.5, 1). The least direct gap lies at Γ. Here k is in the reciprocal axes of the conventional cell."], "on_the_method": {"known_error": "On compounds with a large volume per atom in our tests, it missed measured formation enthalpies by 0.06 eV per atom and volumes by 1.7% on average. Its competing phases and elements may have used any of our builds. Put on one zero, their energies agreed within 0.13 meV per atom in nine of ten, but about one magnetic run in fifty ended in another state."}}, "run_times": {"relaxation_and_ground_state": ["The learned potential PET-MAD, first guess at the structure, which DFT may not use (4 atoms): 11 s on 4 vCPUs (Intel Xeon).", "r²SCAN+rVV10 single point, 2 runs (4 atoms): 4 s (49 k-points) and 6 s (81 k-points, spin-polarised) on 4 vCPUs (Intel Xeon).", "r²SCAN+rVV10 relaxation, 2 runs (4 atoms): 9 s (81 k-points, 7 steps) and 16 s (338 k-points, 3 steps) on 4 vCPUs (Intel Xeon 6975P-C).", "r²SCAN+rVV10 single point with band energies, 2 runs (4 atoms, 81 k-points): 5 s (bands at 8 k-points) and 9 s (bands at 51 k-points) on 4 vCPUs (Intel Xeon).", "r²SCAN+rVV10+SOC single point with band energies, 2 runs (4 atoms, 49 k-points): 5 s (bands at 9 k-points) and 9 s (with a search for the band edges over many further k-points) on 4 vCPUs.", "Together these used 4.9 vCPU-minutes."]}}